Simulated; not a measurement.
{"what": "The passage of one Na atom through monolayer 1H-MoSe₂ with no defect.", "series": ["Metals through monolayer 1H-MoSe₂ with no defect (the metal changes)", "Na through openings in monolayer 1H-MoSe₂ (the opening changes)", "Na through sheets with no defect (the sheet changes)"], "method": "Plane-wave PAW DFT in our DFT code, with a smooth cutoff about 450 eV, Gaussian smearing of 0.01 eV, a dipole correction and a search for lower electronic states at each minimum and top. Structures, and every value that names no other method, are from r²SCAN+rVV10 on Γ alone, at its own lattice constant. The values of HSE06+rVV10, rev-vdW-DF2, RPBE are single points at those structures, and not their own minima or saddles. HSE06's rVV10 has our DFT code's own fitted damping. RPBE has no dispersion. Each value under energies includes the change that r²SCAN+rVV10 gave on a Γ-centred 3×3 k-mesh. The periodic cell is neutral, with one guest, and the sheet free-standing, with no substrate, metal film or field. Energies are static, with no zero-point or thermal terms, and with collinear spin and no spin–orbit coupling.", "search": "The learned potential PET-MAD-S 1.6 proposed the structures: it dropped the atom on up to ten spots of each face (or of one, where they're alike) and put it at 16 random places in the sheet, all within 2.5 Å of the cell's middle, and relaxed 8 ways through, of which 3 had their minima relaxed in DFT. The minima and tops given here were then relaxed in r²SCAN+rVV10, with every atom free and the cell fixed, the tops by a climbing elastic band. The atom was also dropped on any of the usual sites that those lacked in r²SCAN+rVV10 itself. The path is the lowest over all those hops, which may be joined through copies by symmetry. Hops that looked far lower than the highest weren't climbed. No path was tried on which the atom stays behind in place of one of the sheet's, so a lower route may exist. The landings and the path were chosen on the coarser k-mesh. In choosing the deepest minimum, one more within 0.15 eV of the lowest was also compared on the finer one.", "lab_check": "The barriers are unchecked, as we found no measured one for a metal's passage through a known opening. Against related measurements, mostly on supported sheets or bulk crystals, r²SCAN+rVV10 missed two of our marks. Taking a top under the free atom's energy plus 0.3 eV as passable, it gave 4 of 5 reported outcomes (3 of them inferred with DFT's help), but not the only one that was blocked, Au at bilayer silica. For K on graphene it gave a binding 46% (0.46 eV) stronger, and a height just over 7% lower, than those on graphite, against marks of 25% and 7%. It met our marks on 6 bond lengths in graphene's holes (1.2% off on average; 4 are EXAFS fits of N-doped carbon powders) and on adatoms' sites and magnetism (5 of 6 right, but not Co's site).", "known_errors": "The search can miss a lower path or minimum. A second one, with other random starts and twice the effort, moved 5 of 58 random cases' barriers by over 0.1 eV: one down by 0.4 eV (53%), and four up by 8 to 14%. Another learned potential led DFT to a barrier over 0.1 eV lower in 2 of 27 (by 4 to 5%), and to such a deeper minimum in 1 of 28 (by 7% of its binding). Cells about twice as large moved 10 barriers by 0.05 eV on average (1.5% of their mean, but 45% of the smallest), and their binding energies by up to 7%, though the cases that depend most on the k-mesh weren't among them. In 4 cases VASP, on the same structures, differed by up to 0.02 eV in the barrier (at most 8%) and up to 0.13 eV in the binding energy (29% of that one).", "definitions": "A minimum counts if the guest has pulled none of the sheet's atoms from its place, or else only where no other was found. A landing is the lowest such one that an atom dropped from that side relaxed into, which can lie within the sheet, or at which the proposed paths stopped at over 2.2 Å from the middle on that side, if the way from there has the same top. A barrier is the path's top over that landing, so it leaves out the energy to get away again afterwards. The binding energy is the free atom's and the empty sheet's, less that of the deepest minimum that counts, which needn't lie on the path. A height is over the sheet's middle plane, as that lies about the atom. The solid metal is bcc Na.", "empty_sheet": {"cell": "Mo27Se54", "unstrained_lattice_constant_A": 3.304, "faces_are_alike": true, "widest_straight_channel_radius_to_the_nuclei_A": 1.91, "cell_moment_muB": {"r²SCAN+rVV10": 0.0, "HSE06+rVV10": 0.0, "rev-vdW-DF2": 0.0, "RPBE": 0.0}, "highest_filled_and_lowest_empty_level_from_the_upper_vacuum_eV": {"r²SCAN+rVV10": [-5.58, -4.01], "HSE06+rVV10": [-5.81, -3.87]}}, "free_atom_moment_muB": {"r²SCAN+rVV10": 1.0, "HSE06+rVV10": 1.0, "rev-vdW-DF2": 1.0, "RPBE": 1.0}, "energies": {"barrier_from_above_eV": {"r²SCAN+rVV10": 5.74, "HSE06+rVV10": 5.53, "rev-vdW-DF2": 5.63, "RPBE": 5.74}, "binding_energy_eV": {"r²SCAN+rVV10": 1.19, "HSE06+rVV10": 1.16, "rev-vdW-DF2": 0.87, "RPBE": 0.55}, "top_over_the_free_atom_eV": {"r²SCAN+rVV10": 4.55, "HSE06+rVV10": 4.36, "rev-vdW-DF2": 4.76, "RPBE": 5.2}, "deepest_minimum_over_the_solid_metal_eV": {"r²SCAN+rVV10": -0.05}, "top_over_the_solid_metal_eV": {"r²SCAN+rVV10": 5.68}}, "agreement": {"barrier_from_above": "The 4 functionals span 0.21 eV (4% of r²SCAN+rVV10's value), and agree on the sign.", "binding_energy": "The 4 functionals span 0.64 eV (54% of r²SCAN+rVV10's value), and agree on the sign.", "top_over_the_free_atom": "The 4 functionals span 0.84 eV (18% of r²SCAN+rVV10's value), and agree on the sign."}, "rates": {"about": "log₁₀ of the passages a second of an atom at the upper landing, by Arrhenius's law with an assumed, and not calculated, attempt frequency of 10¹³ per second. It leaves out getting away on the far side, and the atom's leaving by easier ways.", "at_100_C": {"r²SCAN+rVV10": -64.5, "HSE06+rVV10": -61.7, "rev-vdW-DF2": -63.0, "RPBE": -64.5, "spread_in_decades": 2.8}, "at_400_C": {"r²SCAN+rVV10": -30.0, "HSE06+rVV10": -28.4, "rev-vdW-DF2": -29.2, "RPBE": -30.0, "spread_in_decades": 1.6}}, "landing_from_above": {"height_A": 3.74, "nearest_neighbours_A": {"Se": [2.86, 2.86, 2.86]}, "guest_hirshfeld_moment_muB": 0.0, "guest_bader_charge_e": 0.9, "largest_move_of_a_sheet_atom_A": 0.03, "cell_moment_muB": {"r²SCAN+rVV10": 1.0, "HSE06+rVV10": 1.0, "rev-vdW-DF2": 1.0, "RPBE": 1.0}, "about_the_moments": "On the finer k-mesh r²SCAN+rVV10 gives the cell 0.78 μB, so these moments, and the splitting of any levels, come partly from the coarser one.", "highest_filled_and_lowest_empty_level_from_the_upper_vacuum_eV": {"r²SCAN+rVV10": [-3.39, -3.3], "HSE06+rVV10": [-3.55, -3.19]}}, "top_of_the_path": {"height_A": 0.25, "nearest_neighbours_A": {"Mo": [2.39, 2.87, 3.0, 3.32], "Se": [2.45, 2.54, 2.84, 2.94]}, "guest_hirshfeld_moment_muB": 0.01, "guest_bader_charge_e": 0.77, "sheet_bonds_opened": ["Mo–Se from 2.53 to 4.61 Å", "Mo–Se from 2.53 to 4.29 Å"], "sheet_bonds_made": ["Mo–Se from 4.16 to 2.61 Å", "Mo–Se from 4.16 to 2.61 Å"], "largest_move_of_a_sheet_atom_A": 1.68, "cell_moment_muB": {"r²SCAN+rVV10": 1.0, "HSE06+rVV10": 1.0, "rev-vdW-DF2": 1.0, "RPBE": 1.0}, "highest_filled_and_lowest_empty_level_from_the_upper_vacuum_eV": {"r²SCAN+rVV10": [-5.08, -4.68], "HSE06+rVV10": [-5.38, -4.55]}, "energy_of_bending_the_sheet_alone_eV": 5.73}, "path": {"about": "From above to below, in r²SCAN+rVV10, without the finer mesh. Energies count from the landing from above, and the images' include the smearing's entropy.", "steps": [{"minimum_eV": 0.0, "height_A": 3.74, "nearest_neighbours_A": {"Se": [2.86, 2.86, 2.86]}}, {"hop": "climbed", "top_eV": 5.79, "images_height_A": [3.74, 3.41, 2.59, 1.27, 0.25, -0.92, -2.44, -3.5, -3.74], "images_eV": [0.0, 1.91, 4.21, 5.47, 5.79, 5.67, 4.42, 2.95, 0.0], "images_cell_moment_muB": [1.0, 1.0, 1.0, 1.0, 1.0, 1.0, 1.0, 1.0, 1.0]}, {"minimum_eV": 0.0, "height_A": -3.74, "nearest_neighbours_A": {"Se": [2.86, 2.86, 2.86]}}], "higher_paths_tops_eV": [6.25]}, "structures": {"about": "Cartesian positions in Å, from r²SCAN+rVV10, of the guest and of 24 of the sheet's atoms about its way.", "cell": [[14.866, 8.583, 0.0], [-14.866, 8.583, 0.0], [0.0, 0.0, 17.0]], "empty": ["Mo 4.96 -0.95 0.00", "Mo 3.30 1.91 0.00", "Mo 0.00 1.91 0.00", "Se 1.65 0.95 1.66", "Se 1.65 0.95 -1.66", "Se 0.00 3.81 1.66", "Se 0.00 3.81 -1.66", "Se -1.65 -4.77 1.66", "Se -1.65 -4.77 -1.66", "Mo 0.00 -3.81 0.00", "Se 1.65 -4.77 1.66", "Se 1.65 -4.77 -1.66", "Mo -1.65 -0.95 0.00", "Se 0.00 -1.91 1.66", "Se 0.00 -1.91 -1.66", "Mo 3.30 -3.81 0.00", "Mo 1.65 -0.95 0.00", "Se 3.30 -1.91 1.66", "Se 3.30 -1.91 -1.66", "Se -3.30 -1.91 1.66", "Se -3.30 -1.91 -1.66", "Mo -3.30 1.91 0.00", "Se -1.65 0.95 1.66", "Se -1.65 0.95 -1.66"], "landing_from_above": ["Na 1.65 -0.95 3.75", "Mo 4.97 -0.94 0.01", "Mo 3.33 1.92 0.01", "Mo -0.02 1.92 0.01", "Se 1.65 0.99 1.65", "Se 1.65 0.96 -1.64", "Se -0.01 3.83 1.66", "Se 0.00 3.82 -1.66", "Se -1.66 -4.78 1.66", "Se -1.65 -4.77 -1.66", "Mo 0.00 -3.84 0.01", "Se 1.65 -4.79 1.66", "Se 1.65 -4.78 -1.66", "Mo -1.67 -0.94 0.01", "Se -0.03 -1.92 1.65", "Se 0.00 -1.91 -1.64", "Mo 3.30 -3.84 0.01", "Mo 1.65 -0.95 0.01", "Se 3.33 -1.92 1.65", "Se 3.31 -1.91 -1.64", "Se -3.32 -1.91 1.66", "Se -3.31 -1.90 -1.66", "Mo -3.31 1.91 0.00", "Se -1.67 0.96 1.66", "Se -1.66 0.96 -1.66"], "top_of_the_path": ["Na 1.12 -1.40 0.29", "Mo 5.34 -1.21 -0.02", "Mo 3.27 2.36 -0.02", "Mo -0.02 2.03 0.01", "Se 1.69 1.13 1.66", "Se 1.67 1.11 -1.66", "Se 0.00 3.90 1.68", "Se 0.00 3.88 -1.68", "Se -1.82 -4.89 1.69", "Se -1.77 -4.85 -1.66", "Mo -0.18 -3.96 0.06", "Se 1.61 -4.74 1.68", "Se 1.58 -4.72 -1.61", "Mo -1.86 -1.10 0.05", "Se -0.51 -2.18 1.95", "Se -0.33 -2.07 -1.68", "Mo 3.33 -3.86 0.02", "Mo 3.11 -0.12 -0.01", "Se 3.53 -1.94 1.69", "Se 3.47 -1.96 -1.67", "Se -3.52 -1.99 1.69", "Se -3.46 -1.98 -1.66", "Mo -3.29 1.87 0.01", "Se -1.63 0.89 1.64", "Se -1.62 0.86 -1.59"]}, "run_times": ["relaxation with r²SCAN+rVV10 in our DFT code (3 atoms): 7 s on 8 vCPUs (AMD EPYC).", "starting structures, relaxed by the learned potential PET-MAD-S 1.6 (81 atoms): 41 s on 4 vCPUs (AMD EPYC).", "r²SCAN+rVV10 relaxations in our DFT code, with searches for lower electronic states, 9 runs (81 to 82 atoms): 140 to 839 s each on 16 vCPUs (AMD EPYC).", "a search for resting places and paths, by the learned potential PET-MAD-S 1.6 (82 atoms): 1,273 s on 8 vCPUs (AMD EPYC).", "r²SCAN+rVV10 climbing elastic band in our DFT code, with a search for lower electronic states at its top, 3 runs (82 atoms): 2,717 to 5,415 s each on 16 vCPUs (AMD EPYC, Intel Xeon).", "single points in our DFT code, with searches for lower electronic states, by r²SCAN+rVV10, rev-vdW-DF2, RPBE, 5 runs (1 to 82 atoms): 30 to 2,715 s each on 16 vCPUs (AMD EPYC, Intel Xeon 6975P-C).", "HSE06+rVV10 single point in our DFT code, started from r²SCAN+rVV10's, with searches for lower electronic states, 3 runs (1 to 82 atoms): 17 to 101 s each on one H200.", "single points in our DFT code, with searches for lower electronic states, by r²SCAN+rVV10 (81 atoms): 317 s on 16 vCPUs (AMD EPYC).", "HSE06+rVV10 single point in our DFT code, started from r²SCAN+rVV10's, with searches for lower electronic states (81 atoms): 45 s on one H100.", "r²SCAN+rVV10 relaxation of the solid metal in our DFT code (1 atoms): 9 s on 8 vCPUs (AMD EPYC)."]}